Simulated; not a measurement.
{"property": "hyperfine couplings of a paramagnetic defect, as ESR and ENDOR would see them", "host": "SiGe, ordered as zinc blende (the real alloy is random)", "formula": "SiGe", "defect": "an interstitial F next to an interstitial O", "symbol": "F_i–O_i", "charge": 0, "spin_S": "1/2", "method": "Every coupling is calculated by DFT, and not measured, in the plane-wave PAW program VASP 6.6.1 (a patched build), with the tensors as in Szász, Hornos, Marsman and Gali (Phys. Rev. B 88, 075202). Each is under its method's name: the screened hybrid HSE06; DD-PBE0, an unscreened hybrid with a share of 1/ε∞ = 0.081 of exact exchange (with ε∞ from HSE06 in our DFT code); the meta-GGA r²SCAN; or the GGA PBEsol. With less exact exchange a trapped carrier tends to spread further. The cell has 216 sites, on r²SCAN's lattice from our DFT code, with the Γ point alone, a cutoff of 400 eV and the PAW files F, Ge_GW, O and Si_GW. The starting structure and the spin came from an earlier search over sites, shapes and spins, in r²SCAN and HSE06 in our DFT code. HSE06 relaxed it at that spin, aiming at forces under 0.05 eV/Å. Each method was then made self-consistent at that one structure and spin, from HSE06's orbitals. To show the one k-point's error, which is probably smaller in the hybrids, PBEsol was also run on a 2×2×2 Monkhorst–Pack mesh. The contact term includes VASP's perturbative term for the core's polarisation at F and O, which VASP finds with a GGA's potential in every method. It leaves out the frozen core's polarisation at Ge and Si. No quadrupole coupling is given for Ge, as the field gradient there depends too much on the PAW file or on spin–orbit coupling. The calculation is scalar-relativistic, with no spin–orbit coupling, and so has no g shift and no orbital term. It has no vibrations either. Nuclear spins, moments and abundances are from EasySpin's table, after Stone (IAEA INDC(NDS)-0658 and 0650).", "lab_check": "For nuclei other than transition-metal guests' own, the method passed its check against 73 measured couplings of 45 centres: HSE06's median error in a coupling's size was 7%, with 65 within 30%. DD-PBE0's was 7%, r²SCAN's 10% and PBEsol's 19%. HSE06's median error in 16 measured quadrupole couplings' sizes was 8%, and 58 of 71 centres had the point group of their source's model. Signs weren't checked, and many of the measured values were read from abstracts or from others' tables. Another 8 measured centres have no finished calculation.", "known_error": "In tests in HSE06 on a few centres, the largest coupling of the atom with the most spin changed by up to 7% in a cell twice as large (5 centres, in SiC, AlN, Si₃N₄ and HfO₂), by up to 3% with a higher cutoff and finer grids (9 centres), and by under 1% when relaxed further (10). In the first two of those tests, weaker couplings changed by up to 11% and 6%. All of those were at the Γ point. For five more centres in smaller cells of InGaZnO₄, In₂O₃ and ZnO, three of them at a mean-value point, the higher cutoff and finer grids changed none by over 4%. In narrower gaps the spin reaches further, and the errors are larger: for Se⁺ in Si, in PBEsol, 512 sites on a mesh changed the nearest Si's coupling by about 20%, and a weaker one by over a factor of two. Each PAW file was tested on a few small radicals or free ions, against all-electron X2C in PySCF in the same functional, with the coupling's operator by our own code. Each isotope below has VASP's error in a for the worst test with s-like spin, and for the worst with pure p or d spin, whose a comes from polarisation alone, where there was such a test. Those errors are percentages of the all-electron HSE06 value, and a positive one lies on the side away from zero. With p or d spin, much of r²SCAN's and PBEsol's difference from HSE06 in a is this error in the core's treatment, so b and the atoms' spins compare the functionals more fairly. The field gradients weren't tested in that way. Quadrupole couplings of B, Zn, Ga, Ge and In may be somewhat off. Searching 61 defects again, with three times the random moves, found a lower state at 7 of their 183 stable charges (4%).", "definitions": "Couplings are for H = S·A·I, with the state's whole spin S, and include the sign of the isotope's magnetic moment. The isotropic part a is the contact term. The axial part b is half of the dipolar principal value of largest size, so an axial tensor has a + 2b along its axis and a − b across it. At g = 2, 28.0 MHz splits a line by 1 mT. Vzz is the electric field gradient's principal value of largest size, and η is |Vxx − Vyy|/|Vzz|. In the methods other than HSE06, b and Vzz are from the principal values whose axes lie nearest to HSE06's. An atom's spin is the net spin, in electrons, of all the space that is nearer to it than to any other atom, so a vacancy's is shared among its neighbours. The parts by angular momentum are those within its PAW sphere, which misses much of a diffuse orbital and can take in some of a neighbour's. Places are in Å from the defect's middle. They and the axes are in the Cartesian frame of the primitive cell below. A small v is a vacancy.", "notes": ["In the search this charge was never the lowest, at any Fermi level in the gap, so it would be seen only out of equilibrium, as after light or irradiation.", "In PBEsol the largest coupling of the atom with the most spin differs between the one k-point and the mesh by 24% of the larger, so the other methods' values may be rough too."], "structure_in_HSE06": {"in_words": "One F lies between the sites, with 1 Si at 1.69 Å. One O lies between the sites, with 1 Si at 1.62 Å and 1 Ge at 1.86 Å. Those two atoms are 2.47 Å apart.", "atoms_as_element_x_y_z_spin": ["F 0.42 0.43 1.08 0.01", "O -0.42 -0.43 -1.08 0.05", "Si -0.70 -0.70 0.50 0.08", "Ge 0.82 0.82 -1.66 0.03", "Si 2.02 2.02 0.06 0.00", "Ge -2.27 -2.27 -1.29 0.38", "Si -0.84 1.99 2.88 0.02", "Si 1.99 -0.83 2.88 0.02", "Ge -2.36 0.60 1.59 0.02", "Ge 0.60 -2.36 1.59 0.02", "Ge 0.58 3.37 1.47 0.00", "Ge 3.36 0.58 1.47 0.00", "Si 2.11 -0.79 -2.82 0.00", "Si -0.79 2.11 -2.82 0.00", "Ge 0.58 0.58 4.24 0.00"]}, "spin_on_all_atoms_by_element": {"HSE06": {"F": 0.01, "Ge": 0.62, "O": 0.05, "Si": 0.32}, "DD-PBE0": {"F": 0.01, "Ge": 0.59, "O": 0.04, "Si": 0.36}, "r²SCAN": {"F": 0.01, "Ge": 0.61, "O": 0.04, "Si": 0.33}, "PBEsol": {"F": 0.01, "Ge": 0.56, "O": 0.03, "Si": 0.4}, "PBEsol on the mesh": {"F": 0.01, "Ge": 0.57, "O": 0.04, "Si": 0.38}}, "isotopes": {"¹⁷O": {"I": "5/2", "γ/2π_MHz/T": -5.774, "Q_barn": -0.0256, "natural_abundance_percent": 0.038, "tests_on_radicals": {"with s-like spin": {"all_electron_a_in_HSE06_MHz": -275, "VASP's_error_percent": {"HSE06": 3, "r²SCAN": 15, "PBEsol": 6}}, "with pure p spin": {"all_electron_a_in_HSE06_MHz": -58.8, "VASP's_error_percent": {"HSE06": 5, "r²SCAN": 69, "PBEsol": 19}}, "VASP's_error_in_b_in_HSE06_percent": 2}}, "¹⁹F": {"I": "1/2", "γ/2π_MHz/T": 40.078, "natural_abundance_percent": 100.0, "tests_on_radicals": {"with s-like spin": {"all_electron_a_in_HSE06_MHz": 999, "VASP's_error_percent": {"HSE06": -1, "r²SCAN": 7, "PBEsol": 0}}, "with pure p spin": {"all_electron_a_in_HSE06_MHz": 153, "VASP's_error_percent": {"HSE06": 32, "r²SCAN": 205, "PBEsol": 59}}, "VASP's_error_in_b_in_HSE06_percent": 1}}, "⁷³Ge": {"I": "9/2", "γ/2π_MHz/T": -1.49, "Q_barn": -0.19, "natural_abundance_percent": 7.73, "tests_on_radicals": {"with s-like spin": {"all_electron_a_in_HSE06_MHz": -209, "VASP's_error_percent": {"HSE06": 1, "r²SCAN": -2, "PBEsol": 1}}, "with pure p spin": {"all_electron_a_in_HSE06_MHz": -60.2, "VASP's_error_percent": {"HSE06": -3, "r²SCAN": -14, "PBEsol": 0}}, "VASP's_error_in_b_in_HSE06_percent": 1}}, "²⁹Si": {"I": "1/2", "γ/2π_MHz/T": -8.465, "natural_abundance_percent": 4.6832, "tests_on_radicals": {"with s-like spin": {"all_electron_a_in_HSE06_MHz": -416, "VASP's_error_percent": {"HSE06": 1, "r²SCAN": -5, "PBEsol": 2}}, "with pure p spin": {"all_electron_a_in_HSE06_MHz": -145, "VASP's_error_percent": {"HSE06": 3, "r²SCAN": -15, "PBEsol": 8}}, "VASP's_error_in_b_in_HSE06_percent": -1}}}, "about_the_shells": "No symmetry was imposed on the runs. The approximate point group has those of the crystal's operations that keep the nearby atoms within 0.07 Å (0.2 Å in a flexible network, if its bonds match), and the main spins and their couplings within 15%, in HSE06 or on a mesh if one was run. Spins and tensors are averaged over it, since the supercell and its k-point often have less symmetry than the defect. Where they split like nuclei by more than that, the group found is too low. A shell is the nuclei of one element that lie about as far from the defect's middle and whose principal values match within about 5% of the largest, by symmetry or by chance. Its values are their mean, and its place, neighbours and axis are those of one of them. Only the defect's own atoms, those with the most spin and the most strongly coupled are given, and none that lies nearly as close to the defect's image in the next cell. The values are for one frozen structure, whose spin can be gathered on fewer atoms than ESR finds. A real centre that hops or tunnels between like distortions shows their average, and one on another of the host's sites may differ.", "approximate_point_group": "Cs", "shells": [{"nucleus": "¹⁷O", "count": 1, "role": "the defect's own", "place_Å": "-0.42 -0.43 -1.08", "from_the_nearest_atom_with_the_most_spin_Å": 2.61, "neighbours": "1 Si at 1.62 Å and 1 Ge at 1.86 Å", "spin_on_each_atom": {"HSE06": 0.049, "DD-PBE0": 0.039, "r²SCAN": 0.042, "PBEsol": 0.027, "PBEsol on the mesh": 0.042}, "spin_in_its_sphere_in_HSE06": {"s": 0.007, "p": 0.025}, "isotropic_a_MHz": {"HSE06": -59.1, "DD-PBE0": -47.4, "r²SCAN": -55.1, "PBEsol": -34.0, "PBEsol on the mesh": -48.5}, "core's_part_of_a_in_HSE06_MHz": 3.17, "axial_b_MHz": {"HSE06": -5.38, "DD-PBE0": -4.0, "r²SCAN": -4.58, "PBEsol": -2.41, "PBEsol on the mesh": -4.51}, "principal_values_in_HSE06_MHz": [-69.8, -53.8, -53.6], "axis_of_b_in_HSE06": "0.71 0.71 0.06", "quadrupole_coupling_eQVzz/h_MHz": {"HSE06": -5.54, "DD-PBE0": -5.32, "r²SCAN": -5.34, "PBEsol": -5.1, "PBEsol on the mesh": -5.17}, "η_in_HSE06": 0.56}, {"nucleus": "¹⁹F", "count": 1, "role": "the defect's own", "place_Å": "0.42 0.43 1.08", "from_the_nearest_atom_with_the_most_spin_Å": 4.48, "neighbours": "1 Si at 1.69 Å", "spin_on_each_atom": {"HSE06": 0.01, "DD-PBE0": 0.01, "r²SCAN": 0.01, "PBEsol": 0.008, "PBEsol on the mesh": 0.009}, "spin_in_its_sphere_in_HSE06": {"p": 0.007}, "isotropic_a_MHz": {"HSE06": 23.6, "DD-PBE0": 16.0, "r²SCAN": 28.3, "PBEsol": 8.62, "PBEsol on the mesh": 16.7}, "core's_part_of_a_in_HSE06_MHz": -11.9, "axial_b_MHz": {"HSE06": 17.9, "DD-PBE0": 16.0, "r²SCAN": 17.1, "PBEsol": 12.4, "PBEsol on the mesh": 14.4}, "principal_values_in_HSE06_MHz": [59.4, 5.8, 5.55], "axis_of_b_in_HSE06": "0.67 0.67 -0.32"}, {"nucleus": "⁷³Ge", "count": 1, "role": "the one with the most spin in HSE06", "place_Å": "-2.27 -2.27 -1.29", "neighbours": "3 Si at 2.38 to 2.40 Å and 1 O at 2.61 Å", "spin_on_each_atom": {"HSE06": 0.376, "DD-PBE0": 0.3, "r²SCAN": 0.327, "PBEsol": 0.214, "PBEsol on the mesh": 0.276}, "spin_in_its_sphere_in_HSE06": {"s": 0.025, "p": 0.194, "d": 0.002}, "isotropic_a_MHz": {"HSE06": -72.4, "DD-PBE0": -53.2, "r²SCAN": -57.8, "PBEsol": -38.6, "PBEsol on the mesh": -51.4}, "axial_b_MHz": {"HSE06": -20.3, "DD-PBE0": -16.4, "r²SCAN": -18.2, "PBEsol": -11.7, "PBEsol on the mesh": -14.9}, "principal_values_in_HSE06_MHz": [-113, -52.5, -51.5], "axis_of_b_in_HSE06": "0.57 0.57 0.59"}, {"nucleus": "²⁹Si", "count": 1, "place_Å": "-3.61 -3.61 0.14", "from_the_nearest_atom_with_the_most_spin_Å": 2.38, "neighbours": "4 Ge at 2.38 to 2.40 Å", "spin_on_each_atom": {"HSE06": 0.056, "DD-PBE0": 0.048, "r²SCAN": 0.046, "PBEsol": 0.037, "PBEsol on the mesh": 0.05}, "spin_in_its_sphere_in_HSE06": {"s": 0.003, "p": 0.014, "d": 0.004}, "isotropic_a_MHz": {"HSE06": -22.7, "DD-PBE0": -19.1, "r²SCAN": -24.9, "PBEsol": -15.4, "PBEsol on the mesh": -19.9}, "axial_b_MHz": {"HSE06": -5.68, "DD-PBE0": -4.61, "r²SCAN": -4.75, "PBEsol": -3.12, "PBEsol on the mesh": -4.66}, "principal_values_in_HSE06_MHz": [-34.0, -18.2, -15.8], "axis_of_b_in_HSE06": "0.65 0.65 -0.40"}, {"nucleus": "²⁹Si", "count": 1, "place_Å": "-6.36 -6.36 0.10", "from_the_nearest_atom_with_the_most_spin_Å": 5.95, "neighbours": "4 Ge at 2.39 to 2.40 Å", "spin_on_each_atom": {"HSE06": 0.022, "DD-PBE0": 0.02, "r²SCAN": 0.021, "PBEsol": 0.017, "PBEsol on the mesh": 0.022}, "spin_in_its_sphere_in_HSE06": {"s": 0.002, "p": 0.007, "d": 0.001}, "isotropic_a_MHz": {"HSE06": -18.2, "DD-PBE0": -16.5, "r²SCAN": -18.8, "PBEsol": -14.7, "PBEsol on the mesh": -14.9}, "axial_b_MHz": {"HSE06": -2.61, "DD-PBE0": -2.27, "r²SCAN": -2.4, "PBEsol": -1.69, "PBEsol on the mesh": -2.5}, "principal_values_in_HSE06_MHz": [-23.4, -16.0, -15.2], "axis_of_b_in_HSE06": "0.60 0.60 -0.53"}, {"nucleus": "⁷³Ge", "count": 1, "place_Å": "-4.98 -4.98 -1.29", "from_the_nearest_atom_with_the_most_spin_Å": 3.83, "neighbours": "4 Si at 2.40 Å", "spin_on_each_atom": {"HSE06": 0.046, "DD-PBE0": 0.043, "r²SCAN": 0.044, "PBEsol": 0.036, "PBEsol on the mesh": 0.043}, "spin_in_its_sphere_in_HSE06": {"s": 0.004, "p": 0.024, "d": 0.002}, "isotropic_a_MHz": {"HSE06": -13.8, "DD-PBE0": -11.5, "r²SCAN": -13.3, "PBEsol": -9.9, "PBEsol on the mesh": -11.1}, "axial_b_MHz": {"HSE06": -2.76, "DD-PBE0": -2.56, "r²SCAN": -2.71, "PBEsol": -2.14, "PBEsol on the mesh": -2.5}, "principal_values_in_HSE06_MHz": [-19.3, -11.2, -10.8], "axis_of_b_in_HSE06": "0.57 0.57 0.58"}, {"nucleus": "²⁹Si", "count": 1, "place_Å": "-0.70 -0.70 0.50", "from_the_nearest_atom_with_the_most_spin_Å": 2.85, "neighbours": "1 O at 1.62 Å, 1 F at 1.69 Å and 2 Ge at 2.37 Å", "spin_on_each_atom": {"HSE06": 0.085, "DD-PBE0": 0.073, "r²SCAN": 0.073, "PBEsol": 0.056, "PBEsol on the mesh": 0.073}, "spin_in_its_sphere_in_HSE06": {"s": -0.001, "p": 0.012, "d": 0.011}, "isotropic_a_MHz": {"HSE06": 11.9, "DD-PBE0": 1.85, "r²SCAN": 7.79, "PBEsol": -8.02, "PBEsol on the mesh": -3.34}, "axial_b_MHz": {"HSE06": -5.22, "DD-PBE0": -4.53, "r²SCAN": -4.73, "PBEsol": -3.37, "PBEsol on the mesh": -4.43}, "principal_values_in_HSE06_MHz": [17.3, 16.9, 1.43], "axis_of_b_in_HSE06": "0.45 0.45 0.77"}, {"nucleus": "²⁹Si", "count": 2, "place_Å": "-0.84 1.99 2.88", "from_the_nearest_atom_with_the_most_spin_Å": 6.13, "neighbours": "4 Ge at 2.39 to 2.43 Å and 1 F at 2.70 Å", "spin_on_each_atom": {"HSE06": 0.02, "DD-PBE0": 0.021, "r²SCAN": 0.022, "PBEsol": 0.02, "PBEsol on the mesh": 0.021}, "spin_in_its_sphere_in_HSE06": {"s": 0.001, "p": 0.009}, "isotropic_a_MHz": {"HSE06": -8.73, "DD-PBE0": -7.11, "r²SCAN": -10.9, "PBEsol": -6.28, "PBEsol on the mesh": -12.7}, "axial_b_MHz": {"HSE06": -2.85, "DD-PBE0": -3.05, "r²SCAN": -3.13, "PBEsol": -2.91, "PBEsol on the mesh": -2.6}, "principal_values_in_HSE06_MHz": [-14.4, -5.97, -5.8], "axis_of_b_in_HSE06": "0.46 0.55 0.70"}], "agreement_between_methods": {"about": "Each is against HSE06. The overlap is 1 − Σ|s − s′|/Σ(|s| + |s′|) over all atoms, and is 1 where their spins are the same. The counts and the mean are over the shells above that have a principal value of 5 MHz or more in HSE06, and the mean is of the changes' sizes, in the principal value whose axis lies nearest to that of HSE06's largest.", "DD-PBE0": {"overlap_of_the_atoms'_spins": 0.89, "shells_with_the_same_sign_of_a": "8 of 8", "same_strongest_shell": true, "mean_change_in_the_largest_principal_value_percent": 22}, "r²SCAN": {"overlap_of_the_atoms'_spins": 0.91, "shells_with_the_same_sign_of_a": "8 of 8", "same_strongest_shell": true, "mean_change_in_the_largest_principal_value_percent": 10}, "PBEsol": {"overlap_of_the_atoms'_spins": 0.74, "shells_with_the_same_sign_of_a": "7 of 8", "same_strongest_shell": true, "mean_change_in_the_largest_principal_value_percent": 45}}, "host_crystal": {"space_group": "F-43m", "primitive_cell_Å": ["2.7734 -2.7734 0.0000", "-2.7734 0.0000 -2.7734", "2.7734 2.7734 0.0000"], "supercell_matrix": [[3, 6, 3], [3, 0, 3], [3, 0, -3]], "nearest_image_Å": 16.6}, "run_times": ["a rough start in PBEsol or PBEsol+U, an HSE06 relaxation, and the couplings in HSE06 and then in the three other methods, and in PBEsol on a mesh, in VASP (218 atoms): 9,058 s on 32 vCPUs (Intel Xeon)."]}